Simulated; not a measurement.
{"formula": "BaGa2Si2", "space_group": "Pnma", "property": "electric field gradients and quadrupole couplings", "method": {"name": "r²SCAN", "program": "dft", "known_error": "In our tests on 74 crystals, 83 quadrupole couplings of various elements lay typically 10% from the measured ones, and within 25% four times in five, though small ones can be far off."}, "notes": ["The gradients are for atoms at rest. Vzz is the tensor's principal value of largest size. A coupling is the size of eQVzz/h, for the isotope's tabulated quadrupole moment Q (Stone, IAEA, INDC(NDS)-0833, 2021). A site's number counts its element's sites in the structure's order."], "caution": "Some of these results are doubtful; see the notes after them.", "values": {"sites": {"Ba": {"Vzz_1e21_V_per_m2": -1.42, "asymmetry": 0.78, "isotope": "137Ba", "quadrupole_coupling_size_MHz": 8.13, "highest_NQR_line_MHz": 4.45}, "Ga1": {"Vzz_1e21_V_per_m2": 3.05, "asymmetry": 0.29, "Vzz_axis": "at 90° to its shortest bond (to Si)", "isotope": "69Ga", "quadrupole_coupling_size_MHz": 12.6, "highest_NQR_line_MHz": 6.4}, "Ga2": {"Vzz_1e21_V_per_m2": 1.34, "asymmetry": 0.66, "Vzz_axis": "at 89° to its shortest bond (to Si)", "isotope": "69Ga", "quadrupole_coupling_size_MHz": 5.54, "highest_NQR_line_MHz": 2.96}, "Si1": {"Vzz_1e21_V_per_m2": 1.13, "asymmetry": 0.59}, "Si2": {"Vzz_1e21_V_per_m2": 0.19, "asymmetry": 0.84}}}, "structure": {"cell": {"a": 9.992, "b": 4.26, "c": 10.722}, "sites": [["Ba", "4c", 0.2485, 0.25, 0.1676], ["Ga", "4c", 0.0379, 0.25, 0.8679], ["Ga", "4c", 0.1157, 0.25, 0.4493], ["Si", "4c", 0.3696, 0.25, 0.4535], ["Si", "4c", 0.4722, 0.25, 0.8551]], "relaxed_in": "r²SCAN", "starting_structure": "a guess, made by putting other elements into another crystal's structure, and relaxing or resizing it with learned potentials"}, "ground_state": {"method": "r²SCAN", "program": "dft", "energy_above_hull_meV_per_atom": 7, "magnetic_order": "none"}, "notes_on_the_results": {"notes": ["By Löwdin's projections, Ga1's p orbital along the axis of Vzz holds 0.70 electrons, and the two across it 0.73 each on average; Ga2's p orbital along the axis of Vzz holds 0.67 electrons, and the two across it 0.72 each on average. These counts move charge from anions to cations, so they compare only between sites with like neighbours, and to about 0.03 electron. In our tests an imbalance of under 0.2 electron followed the gradient poorly.", "At Ba, Si1 and Si2, a coarser mesh of k-points may change the gradient by up to a quarter, or by 0.04 × 10²¹ V/m² where it is small.", "Where the asymmetry is near 1, Vzz's sign and axis say little."]}, "run_times": {"this_property": ["r²SCAN single point with electric field gradients, 2 runs (20 atoms): 11 s (216 k-points) and 31 s (440 k-points) on 16 vCPUs.", "r²SCAN single point (20 atoms, 216 k-points): 30 s on 16 vCPUs (Intel Xeon).", "Together these used 19 vCPU-minutes."]}}